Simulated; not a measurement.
{"formula": "Nd2Ti4O11", "space_group": "C2/c", "property": "relaxed structure and formation energy", "method": {"name": "r²SCAN", "program": "our DFT code", "known_error": "On compounds of trivalent lanthanides with 4f in the core in our tests, it missed measured volumes by 1.5% and five formation enthalpies by 0.1 eV per atom on average. Its competing phases and elements may have used any of our builds. Put on one zero, their energies agreed within 0.13 meV per atom in nine of ten, but about one magnetic run in fifty ended in another state."}, "notes": ["A learned potential took the relaxation's first steps, and DFT finished it. No distortion of lower symmetry was looked for, except any that an order of spins or orbitals brings, so the crystal may be unstable against one.", "The hull is built from a list of measured and predicted phases of these elements, in the same method. Most of those were relaxed by a learned potential and then loosely by DFT, which in a few left the potential's cell as it was.", "A label such as Ti1 counts that element's sites, in the structure's order.", "The formation energy is relative to double hcp Nd, ω-Ti (lower in r²SCAN than its usual form) and O₂ molecules.", "Our list of phases has no other structure of this formula, so none was compared.", "Nd is calculated as trivalent, with its 4f electrons held in the core, so their moment and levels are left out. Its PAW file is pslibrary's, regenerated with an added f projector that was set by agreement with VASP.", "Holding 4f in the core leaves false steps in formation energy from one lanthanide to the next. In our tests against measurement, and relative to La₂O₃, the sesquioxides in plain r²SCAN are bound too weakly by 0.4 eV for each Pr, 0.25 for Nd and 0.1 for Sm, and too strongly by up to 0.1 for Tb to Er and 0.2 for Tm. Gd's and Lu's, with 4f in the valence, are 0.15 and 0.2 too weak on that scale. The steps are smaller in alloys. The energy above the hull mostly cancels these steps. A frozen 4f shell overstates the lanthanides' contraction. In our r²SCAN tests against measured cells, insulators' volumes were typically 2% too large with Pr or Nd and 1 to 2% too small with Dy to Tm, against 0.5% too large with Y, La or Lu.", "The gap in r²SCAN is usually too narrow, but the 4f levels that are left out, above all Pr's and Tb's, can really lie inside a wide gap, and make the real one narrower still."], "values": {"formation_energy_eV_per_atom": -3.508, "energy_above_hull_meV_per_atom": 0, "band_gap_eV": 3.66, "gap_is_direct": false, "least_direct_gap_eV": 3.69, "density_g_per_cm3": 5.22, "volume_Å3_per_atom": 12.28, "magnetic_order_without_4f_moments": "none", "dimensions_of_bonding": 3, "is_polar": false, "nearest_neighbours_Å": {"Ti–O": 1.75, "Nd–O": 2.37}, "neighbours": {"Nd": "8 O at 2.37 to 2.66 Å", "Ti1": "6 O at 1.88 to 2.13 Å [TiO₆ octahedron, uneven bonds, angles 77 to 105°]", "Ti2": "6 O (5 at 1.75 to 2.06 and 1 at 2.44 Å) [TiO₆ octahedron, uneven bonds, angles 75 to 105°]", "O1": "4 Ti (2 at 2.06 and 2 at 2.13 Å)", "O2": "3 Ti (1 at 1.92, 1 at 2.01 and 1 at 2.44 Å, the nearest two 148° apart) and 1 Nd at 2.66 Å", "O3": "2 Ti at 1.88 and 1.92 Å (100° apart) and 1 Nd at 2.43 Å", "O4 and O5": "2 Ti at 1.86 to 2.06 Å (107 to 108° apart) and 2 Nd at 2.37 to 2.66 Å", "O6": "1 Ti at 1.75 Å and 2 Nd at 2.40 and 2.41 Å"}, "shortest_distances_of_other_pairs_Å": {"Ti–Ti": 2.88, "Nd–Ti": 3.35}, "lowest_mixture_of_other_formulas": [{"formula": "Nd2Ti2O7", "space_group": "P2_1", "share_of_atoms": 0.647, "formation_energy_eV_per_atom": -3.596, "structure_is_from": "the Materials Project"}, {"formula": "TiO2", "space_group": "I4_1/amd", "share_of_atoms": 0.353, "formation_energy_eV_per_atom": -3.326, "structure_is_from": "the Materials Project"}], "energy_above_that_mixture_meV_per_atom": -7}, "structure": {"cell": {"a": 13.6, "b": 5.09, "c": 12.752, "beta": 108.86}, "sites": [["Nd", "8f", 0.1978, 0.0056, 0.094], ["Ti", "8f", 0.0301, 0.4485, 0.9026], ["Ti", "8f", 0.1099, 0.057, 0.3097], ["O", "4e", 0, 0.3451, 0.25], ["O", "8f", 0.045, 0.1424, 0.6682], ["O", "8f", 0.0676, 0.351, 0.0558], ["O", "8f", 0.1384, 0.2792, 0.4386], ["O", "8f", 0.1578, 0.2293, 0.9033], ["O", "8f", 0.2189, 0.1642, 0.2774]], "relaxed_in": "r²SCAN", "before_relaxation": {"source": "a calculated one from the Materials Project", "space_group": "C2/c", "cell": {"a": 13.58, "b": 5.096, "c": 12.755, "beta": 108.81}, "sites": [["Nd", "8f", 0.1977, 0.0054, 0.094], ["Ti", "8f", 0.0306, 0.4477, 0.9026], ["Ti", "8f", 0.1098, 0.0577, 0.3094], ["O", "4e", 0, 0.3473, 0.25], ["O", "8f", 0.0449, 0.1399, 0.668], ["O", "8f", 0.068, 0.3507, 0.056], ["O", "8f", 0.139, 0.28, 0.4387], ["O", "8f", 0.1582, 0.2289, 0.9033], ["O", "8f", 0.2198, 0.1652, 0.2771]]}}, "notes_on_the_results": {"notes": ["Through its 8 O, Nd shares edges with 2 Nd and 5 Ti, and corners with 2 Nd and 5 Ti. Through its 6 O, Ti1 shares edges with 2 Nd and 3 Ti, and corners with 3 Nd and 3 Ti (Ti–O–Ti 121 to 148°). Through its 6 O, Ti2 shares a face with 1 Ti, edges with 3 Nd and 2 Ti, and corners with 2 Nd and 2 Ti (Ti–O–Ti 126 to 148°).", "The TiO₂ in the mixture lies 14 meV per atom below its usual form, which is in space group P4_2/mnm (COD 9001681).", "The relaxed crystal is itself among the listed phases, one from the Materials Project, and the Materials Project or the COD lists a sample in its space group.", "No moments survive from a start with parallel spins.", "The band gap is indirect, from a point near k = (1, 0.34, 0) to the zone-boundary point k = (1, 0, 0). The least direct gap lies at the zone-boundary point k = (1, 0, 0). Here k is in the reciprocal axes of the conventional cell."]}, "run_times": {"relaxation_and_ground_state": ["The learned potential PET-OMat, first guess at the structure, which DFT may not use (34 atoms): 9 s on 4 vCPUs (Intel Xeon).", "Our DFT code, r²SCAN single point, 2 runs (34 atoms): 15 s (30 k-points, spin-polarised) and 16 s (120 k-points) on 16 vCPUs (AMD EPYC).", "Our DFT code, r²SCAN relaxation (34 atoms, 30 k-points, 6 steps): 21 s on 16 vCPUs (AMD EPYC).", "Our DFT code, r²SCAN single point with band energies, 3 runs (34 atoms, 30 k-points): from 11 s (bands at 15 k-points) to 17 s (bands at 62 k-points) on 16 vCPUs (AMD EPYC), summing to 43 s.", "Together these used 26 vCPU-minutes."]}}